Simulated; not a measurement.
{"property": "adsorption energy beyond DFT", "adsorbate": "NH3", "adsorbate_name": "ammonia", "adsorbate_formula": "H3N", "surface": "bare Ta(110)", "series": ["Adsorption of the hydrides of C, N, O and F on bare Ta(110), changing the element", "Adsorption of the hydrides of group 15 on bare Ta(110), changing the element", "Adsorption of NHx on bare Ta(110), changing the number of H", "Adsorption of NH3 on the close-packed faces of bare metals, changing the metal"], "definition": "The energy of the slab with one adsorbate, less those of the relaxed clean slab and the free adsorbate, so that a negative one means binding. It has no zero-point, thermal or spin–orbit term.", "slab": "The slab was cut from the bulk crystal, with 4 atomic layers. The lowest 2 are held at the bulk's places. Its cell has 64 Ta, and one adsorbate on one side, which is 0.81 per nm².", "structures": "A value beyond DFT is from single points on r²SCAN+rVV10's lattice and structures, and not at its own minimum. The structure with the adsorbate is the lowest found in which it stays whole, from poses that learned potentials proposed. Its N is bonded to 1 Ta of the surface.", "methods": {"RPA": "Exact exchange and the RPA's correlation on PBEsol's orbitals, with PAW, cutoffs of 570 eV for the orbitals and 200 eV for the response, and the DFT code's own corrections for that cutoff and for the mesh. It takes the whole slab, without spin, in a cell 22 Å high, with a shifted 2×2 mesh, and the free adsorbate in a box. The slab has Fermi–Dirac smearing of 0.1 eV.", "the functionals": "Plane-wave PAW DFT, with a dipole correction and Gaussian smearing of 0.2 eV, extrapolated to none. r²SCAN+rVV10 relaxed the slabs at a cutoff of 570 eV with a shifted 3×3 mesh. rev-vdW-DF2, vdW-DF2 and RPBE each relaxed the lowest structure and its references again, with no search of its own (so a looser form may be lower in it) and with the slab scaled to its own lattice, at 510 eV (570 for vdW-DF2). The free adsorbate is in a box, at Γ with 0.01 eV of smearing. The DFT code's cutoffs are the middle of a smooth edge, and its single points have its search for lower electronic states. The slab's runs have no spin."}, "known_errors": {"beyond DFT": "This sort of face and adsorbate is unchecked against measurements. Against 16 measured energies of NH₃ and small organic molecules on Cu, Ag, Au and Pt, RPA erred by 0.12 eV (18%) on average, and missed our marks for changes between like cases; r²SCAN+rVV10 erred by 0.22 eV (31%) in the same cases. In tests of convergence alone, a finer mesh or a higher response cutoff moved the RPA by 0.01 eV (1%) on average.", "the functionals": "Against 16 measured energies of NH₃ and small organic molecules on Cu, Ag, Au and Pt, r²SCAN+rVV10 failed our check. It missed them by 0.22 eV on average (31% of their mean), always binding too strongly, and changes between like cases by 0.22 eV (42%). The other methods' errors in the energies were 11% in rev-vdW-DF2, 34% in vdW-DF2 and 55% in RPBE (4 cases). Against the RPA on its own structures, on Cu, Ru, Mo and TiN, r²SCAN+rVV10 bound molecules more strongly by 0.42 eV on average (44%, in 38 cases), and atoms and radicals by 0.45 eV (12%, in 17). rev-vdW-DF2 did so by 21% and 13%. In 70 random cases, two searches that were at least as thorough as this one differed by over 0.05 eV in five (by up to 1.2 eV, or about 50%), and in a sixth only one of them found a minimum with the molecule whole. So a lower structure is missed in a few per cent or more. In 25 cases, 1.3 to 2 times the area moved the energy by 0.02 eV on average (1%), and 0.19 at most. On ten metallic faces two more held layers moved CO's and O's energies by 0.06 eV on average (2%), and by 0.13 at most."}, "adsorption_energy_eV": {"RPA": -1.03, "r²SCAN+rVV10": -1.24, "rev-vdW-DF2": -1.07, "vdW-DF2": -0.83, "RPBE": -0.7}, "agreement": "All the methods agree on the sign.", "structure": {"about": "In Å, from the slab's nearest atom, with z along the outward normal.", "cell_ang": [[11.41, 0.0, 0.0], [-3.803, 10.757, 0.0], [0.0, 0.0, 24.0]], "adsorbate": ["N 0.00 -0.01 2.29", "H 0.83 0.45 2.65", "H -0.81 0.49 2.63", "H -0.03 -0.95 2.65"], "nearest_atoms_of_the_slab": ["Ta 0.00 0.00 0.00", "Ta 0.95 -2.69 -0.30", "Ta -2.85 0.00 -0.30", "Ta 2.86 0.00 -0.30", "Ta -0.95 2.69 -0.30", "Ta 1.89 2.67 -0.30", "Ta -1.89 -2.68 -0.30", "Ta -3.82 2.70 -0.27", "Ta -0.95 -1.34 -2.50", "Ta 0.95 1.34 -2.50"]}, "run_times": ["the RPA on PBEsol's orbitals, in the DFT code, 2 runs (64 to 68 atoms): 235 to 247 s each on one H200.", "the RPA on PBEsol's orbitals, for the free adsorbate, in the DFT code (4 atoms): 13 s on one H100."]}